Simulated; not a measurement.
{"formula": "Na2Zn3SnP4", "space_group": "Cm", "property": "spin–orbit splittings at the band edges", "method": {"name": "r²SCAN with spin–orbit coupling", "program": "dft", "known_error": "In our tests on 11 semiconductors with no atom heavier than tellurium, r²SCAN's split-off energies were typically 5% under the measured ones (in Carrier and Wei, arXiv:cond-mat/0403409), while its gaps are usually too narrow, and its spin splittings have had only one test against measurement (Sakano et al., arXiv:1205.3005)."}, "notes": ["The bands, and so the gap, were made self-consistent with spin–orbit coupling, with no atom moved."], "caution": "Some of these results are doubtful; see the notes after them.", "values": {"r²SCAN_gap_without_the_coupling_eV": 0.57, "r²SCAN_gap_with_the_coupling_eV": 0.57, "valence_top_at": "Γ", "conduction_bottom_at": "Γ", "valence_spin_splitting_meV": 0, "valence_spin_splitting_coefficient_α_eV_Å": "under 0.05", "conduction_spin_splitting_meV": 0, "conduction_spin_splitting_coefficient_α_eV_Å": 0.1}, "structure": {"cell": {"a": 16.361, "b": 4.011, "c": 6.935, "beta": 115.1}, "sites": [["Na", "2a", 0, 0, 0], ["Na", "2a", 0.4909, 0, 0.4915], ["Zn", "2a", 0.1448, 0, 0.8031], ["Zn", "2a", 0.2956, 0, 0.6166], ["Zn", "2a", 0.6577, 0, 0.3374], ["Sn", "2a", 0.8084, 0, 0.1445], ["P", "2a", 0.1263, 0, 0.4579], ["P", "2a", 0.3649, 0, 0.0094], ["P", "2a", 0.6362, 0, 0.9724], ["P", "2a", 0.8591, 0, 0.539]], "relaxed_in": "r²SCAN", "starting_structure": "a calculated one, made by putting other elements into a structure from the Materials Project or the Crystallography Open Database and relaxing it with the learned potential PET-OMat"}, "ground_state": {"method": "r²SCAN", "program": "dft", "energy_above_hull_meV_per_atom": 25, "magnetic_order": "none"}, "notes_on_the_results": {"notes": ["r²SCAN's gap with the coupling, 0.57 eV, is well under HSE06's with spin–orbit coupling, 0.97, which can make the spin splittings many times too large.", "Without the coupling, neither edge is a threefold level that lies clear of the other bands, so no split-off energy is given.", "Spins at the valence edge: the band's two branches lie within 1 meV of each other. Near Γ they have no splitting that is linear in k, or one with a coefficient under 0.05 eV Å. The fit gives about 0.031, which is too small to be resolved here.", "Spins at the conduction edge: the band's two branches lie within 1 meV of each other. Near Γ they part by 2αk, with a linear coefficient α of 0.10 eV Å along [0 1 0], 0.05 along [0 0 1], and next to nothing at right angles to both. The spins mix Rashba's pattern with Dresselhaus's. Their component along any one axis makes up at most 80% of their squared length, with each direction of k weighted by its splitting squared. Rashba's pattern makes up 76% of the spins' squared length, with the same weights.", "The remaining notes are on the crystal's structure and ground state.", "At its size, the gap in r²SCAN is typically 20 to 40% too narrow, by our tests, and can be under half the real one."]}, "run_times": {"this_property": ["r²SCAN+SOC single point with band energies (10 atoms, 80 k-points, with a search for the band edges over many further k-points): 47 s on 16 vCPUs (Intel Xeon)."]}}